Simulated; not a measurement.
{"formula": "YAg3Sc2Se6", "space_group": "C2/m", "property": "effective masses", "method": {"name": "r²SCAN without spin–orbit coupling or phonons, as the bare bands' conductivity masses, averaged over each edge's carriers at 300 K", "program": "The DFT code and BoltzTraP2 26.3.1", "known_error": "In our tests against HSE06 with spin–orbit coupling, r²SCAN's mean masses were 8% off for the electrons of 12 semiconductors and 13% off for the holes of nine, which were mostly too light."}, "notes": ["A carrier's mass is the harmonic mean over directions.", "The distance to the next band is the least at one k-point, among the states within 0.1 eV of the edge.", "Coordinates of k are in the reciprocal axes of the conventional cell.", "The remaining notes are on the crystal's structure and ground state.", "r²SCAN puts Cu's and Ag's filled d levels too high, so such a compound's gap is typically 0.6 to 1.1 eV too narrow, and can close."], "structure": {"cell": {"a": 6.938, "b": 12.028, "c": 6.929, "beta": 109.3}, "sites": [["Ag", "2a", 0, 0, 0], ["Ag", "4g", 0, 0.3396, 0], ["Y", "2d", 0, 0.5, 0.5], ["Sc", "4h", 0, 0.1681, 0.5], ["Se", "4i", 0.2307, 0, 0.7355], ["Se", "8j", 0.249, 0.1733, 0.2651]], "relaxed_in": "r²SCAN", "starting_structure": "a calculated one from the Alexandria database"}, "values": {"electron_mass_mₑ": 1.2, "electron_masses_by_direction_mₑ": {"along b": 1.0, "at 7° from the normal to the bc plane": 1.1, "at 7° from c": 2.0}, "electron_density_of_states_mass_mₑ": 2.0, "effective_density_of_conduction_states_at_300_K_per_cm3": 7e+19, "conduction_bottom_at": "zone-boundary point k = (0, 1, 0)", "distance_to_the_next_conduction_band_eV": 0.13, "hole_mass_mₑ": 0.4, "hole_masses_by_direction_mₑ": {"at 9° from a": 0.3, "along b": 0.38, "at 9° from the normal to the ab plane": 0.68}, "hole_density_of_states_mass_mₑ": 0.71, "effective_density_of_valence_states_at_300_K_per_cm3": 1.5e+19, "valence_top_at": "zone-boundary point k = (0, 0, 0.5)", "distance_to_the_next_valence_band_eV": 0.0}, "ground_state": {"method": "r²SCAN", "program": "dft", "energy_above_hull_meV_per_atom": 42, "magnetic_order": "none"}, "run_times": {"this_property": ["r²SCAN single point with band energies, 6 runs (12 atoms, 36 k-points): from 9 s (bands at 64 k-points) to 33 s (bands at 320 k-points) on 16 vCPUs (AMD EPYC), summing to 2.0 min.", "BoltzTraP2, band interpolation and Boltzmann transport (12 atoms, 5 bands, 702 irreducible k-points): 26 s on 4 vCPUs (AMD EPYC).", "Together these used 34 vCPU-minutes."]}}